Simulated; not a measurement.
{"material": "amorphous SiO₂/largely crystalline HfO₂ with an oxide layer of 75% Lu and 25% Ba", "family": "dipole layers between amorphous silica and largely crystalline hafnia", "design": {"dopant": "Lu", "codopant": "Ba", "share": 25}, "added_cations_1e14_per_cm2": {"Ba": 1.81, "Lu": 5.44}, "method": "Learned potentials made this structure. NEP89 quenched the two films, and PET-MAD relaxed them, and then, with every mass set to 25 u, melted the middle of the stack at 5000 K, held it at 3200 K for 4.5 ps, cooled it to 1400 K in 9 ps and then to 100 K, and relaxed it. r²SCAN at 500 eV (PAW, Γ point, dipole correction) then relaxed it for up to 12 steps, towards 0.12 eV/Å. Atoms tagged 0 stayed where the potentials put them, and those tagged 2 moved as one body. The undoped stacks' and crystalline oxides' values were calculated beforehand in the DFT code, with the same PAW files. A threshold shift is the vacuum step of a blank, which is the same stack with a layer of HfO₂, less this stack's.", "check_against_measurements": "This method missed its check: for six elements, differences between mean shifts were 0.32 V off, where 0.25 was allowed and predicting no change gives 0.44. That supports a large change's direction, and not its size. The other quantities are unchecked. No measured shift was compared for Ba. No measured shift was compared for Lu.", "limits": "There is no silicon channel, gate metal or fixed charge, and the layer was put at the interface by hand. The potentials have no explicit long-range electrostatics. PET-MAD's energies favour large dipoles more than r²SCAN's do, so it probably exaggerates differences between layers. The slab's free faces can set its gap. The melt's height is fixed by an assumed volume for each oxide, which the added thickness mostly repeats.", "note": "This is one small glass. Its step scatters from glass to glass by 0.6 to 1.2 V, depending on the layer, so only the mean of many is a prediction. A state's shares are as the DFT code divides it among the atoms, and another division would give other shares.", "zero_of_the_shifts": "The blank only adds HfO₂ to HfO₂, which should shift nothing, yet its vacuum step lies 0.26 ± 0.05 V from that of the stack with no layer, for an unknown cause. So the zero of these shifts is unsure by about that much, and those from the blank were mostly more negative than the measured ones.", "threshold_shift_of_all_cells_V": {"mean": -0.548, "standard_error": 0.073, "cells": 128, "mean_from_the_stack_with_no_layer": -0.284}, "r2SCAN": {"vacuum_step_hafnia_less_silica_eV": -0.332, "slab_gap_eV": 4.014, "highest_filled_state_shares": {"Si": 0.0, "O": 0.87, "Hf": 0.03, "Lu": 0.09, "Ba": 0.0}, "lowest_empty_state_shares": {"Si": 0.06, "O": 0.61, "Hf": 0.05, "Lu": 0.18, "Ba": 0.1}, "threshold_shift_V": -1.362, "largest_force_left_eV_per_angstrom": 0.086, "dopants": {"Ba": {"effective_coordination_number": 5.18, "oxygen_bond_angstrom": 2.695, "share_of_its_oxygens_on_Si": 1.0, "share_of_its_oxygens_on_Hf": 0.0}, "Lu": {"effective_coordination_number": 4.84, "oxygen_bond_angstrom": 2.173, "share_of_its_oxygens_on_Si": 0.73, "share_of_its_oxygens_on_Hf": 0.27}}, "Si_O_Si_bridges": 39, "oxygens_on_one_Si": 18, "O_O_bonds": 0}, "structure_from_the_learned_potentials": {"cell_angstrom": [10.5, 10.5, 29.0], "elements": "Si O O O O O Si O O O O O Si Si O Si O O O Si O O O Si O Si Si Si O O Si Si O Si Si Si O O O Si Si O Si O O Si O O O O O Si O Si O O O O Si O Si O Si O O O O O O O O O O O O O O O Hf Hf O O O O O Hf Hf Hf Hf O O O O O O O Hf O Hf Hf O Hf O Hf Hf O O O O O Hf O O O O O O Hf O O O Hf O O Hf Hf O Hf O O Hf O Hf Hf O Hf O O O O O O Hf Hf O O O O Lu Lu Lu O O O Lu O Lu Ba O Lu O O Ba", "tags": "1101111100111111100001001000011101100010000010000010101010100010111001111112221212212121112122112122222122211121121221121211111222122122111222111111111111111111111", "positions_angstrom": [[10.356, 1.983, 11.55], [8.325, 7.811, 11.113], [5.498, 1.942, 7.655], [4.455, 5.97, 12.687], [6.709, 8.68, 16.511], [3.422, 6.778, 10.343], [2.251, 6.428, 9.301], [8.984, 10.102, 13.675], [8.62, 5.064, 6.556], [3.021, 6.167, 7.862], [3.159, 1.269, 12.555], [7.756, 4.321, 13.373], [4.634, 7.025, 11.414], [3.466, 4.683, 12.682], [6.287, 10.496, 14.389], [9.374, 4.741, 13.461], [6.044, 6.381, 10.819], [2.45, 4.68, 5.653], [6.457, 4.384, 7.884], [3.416, 8.642, 6.117], [3.221, 0.674, 7.295], [8.009, 6.0, 9.188], [1.993, 8.897, 6.912], [6.089, 3.212, 6.833], [0.678, 0.255, 15.085], [8.752, 9.887, 7.178], [2.376, 6.126, 6.347], [6.188, 8.374, 7.668], [5.011, 3.895, 5.83], [3.798, 1.676, 9.794], [0.906, 4.744, 11.393], [6.213, 8.989, 15.011], [9.232, 0.253, 5.878], [7.279, 7.217, 10.114], [0.607, 9.768, 16.477], [0.744, 7.982, 7.439], [3.233, 3.182, 7.648], [9.786, 8.64, 7.35], [1.143, 7.588, 8.973], [7.53, 5.58, 7.672], [8.826, 3.444, 6.457], [0.48, 1.343, 7.496], [0.002, 1.269, 5.936], [3.533, 9.895, 5.086], [1.335, 5.199, 9.893], [3.462, 3.5, 6.049], [7.404, 2.807, 5.985], [4.726, 8.61, 7.05], [8.807, 0.345, 8.497], [3.287, 2.171, 5.142], [9.67, 9.114, 16.673], [3.953, 1.818, 8.197], [1.029, 3.137, 11.625], [2.821, 0.724, 5.689], [4.025, 3.66, 11.506], [9.991, 2.781, 5.529], [4.597, 8.742, 14.765], [9.069, 2.975, 7.999], [0.084, 10.164, 13.619], [6.768, 6.92, 7.249], [9.789, 1.638, 8.556], [0.836, 6.633, 6.509], [4.069, 2.001, 11.412], [7.237, 9.408, 7.004], [5.55, 1.461, 11.773], [10.474, 1.604, 9.984], [9.24, 6.193, 14.14], [3.229, 7.18, 5.436], [1.272, 0.677, 5.175], [9.909, 5.113, 11.89], [10.306, 3.581, 14.134], [6.442, 8.364, 9.262], [0.866, 5.411, 20.104], [8.91, 5.353, 20.228], [3.307, 3.796, 14.011], [10.045, 5.413, 23.865], [1.988, 5.419, 23.904], [7.556, 3.671, 22.096], [2.408, 1.961, 18.31], [0.84, 0.164, 23.484], [8.927, 0.399, 18.303], [10.082, 3.663, 21.907], [1.989, 8.913, 23.904], [3.715, 8.915, 20.246], [4.789, 5.425, 23.846], [10.271, 0.179, 19.797], [3.42, 8.918, 22.369], [10.359, 3.638, 19.813], [2.26, 5.43, 18.59], [6.23, 8.751, 19.465], [4.791, 1.924, 23.847], [0.959, 9.037, 20.001], [10.082, 7.165, 21.908], [4.83, 7.17, 21.887], [8.966, 1.914, 20.352], [3.585, 0.154, 18.312], [8.673, 5.421, 22.392], [3.808, 7.371, 18.129], [8.672, 1.921, 22.391], [0.84, 7.166, 23.486], [7.558, 7.173, 22.096], [6.08, 0.173, 23.479], [4.789, 8.922, 23.843], [2.374, 8.934, 18.59], [0.841, 3.665, 23.486], [2.302, 0.165, 22.086], [4.829, 3.668, 21.891], [1.037, 0.143, 17.852], [8.981, 3.502, 18.328], [3.657, 5.432, 20.189], [6.082, 3.672, 23.479], [1.946, 8.808, 16.452], [6.132, 5.592, 19.503], [7.229, 5.423, 23.909], [3.687, 1.981, 20.116], [2.304, 3.668, 22.089], [10.045, 8.921, 23.863], [7.906, 9.104, 18.062], [4.996, 5.772, 15.506], [1.991, 1.914, 23.904], [6.461, 0.376, 18.178], [6.082, 7.173, 23.476], [6.416, 3.466, 18.201], [8.606, 7.139, 18.384], [5.013, 7.222, 19.794], [7.79, 5.18, 18.327], [0.985, 1.812, 19.842], [3.421, 1.918, 22.372], [7.232, 1.924, 23.914], [7.554, 0.174, 22.097], [5.052, 3.649, 19.75], [7.229, 8.924, 23.91], [3.42, 5.42, 22.371], [5.086, 0.153, 19.68], [2.301, 7.168, 22.084], [8.672, 8.924, 22.39], [8.935, 8.98, 20.17], [1.23, 3.71, 18.282], [3.749, 3.674, 18.206], [4.828, 0.171, 21.89], [10.049, 1.915, 23.86], [10.08, 0.161, 21.905], [10.151, 7.164, 19.777], [7.616, 1.926, 18.809], [7.723, 5.213, 16.427], [0.503, 0.966, 12.678], [7.049, 7.942, 14.06], [2.013, 5.348, 12.395], [3.899, 4.067, 16.1], [1.651, 2.365, 14.269], [3.534, 7.288, 15.969], [0.577, 8.729, 13.2], [2.504, 5.501, 16.535], [4.728, 8.546, 11.805], [4.685, 10.217, 12.996], [8.851, 2.302, 11.88], [9.008, 8.005, 13.064], [7.008, 3.663, 10.881], [2.517, 2.268, 16.21], [6.956, 5.899, 14.724], [1.184, 7.166, 18.409], [6.188, 1.906, 20.224], [8.015, 1.818, 14.401]]}, "structure_after_r2SCAN": {"cell_angstrom": [10.5, 10.5, 29.0], "elements": "Si O O O O O Si O O O O O Si Si O Si O O O Si O O O Si O Si Si Si O O Si Si O Si Si Si O O O Si Si O Si O O Si O O O O O Si O Si O O O O Si O Si O Si O O O O O O O O O O O O O O O Hf Hf O O O O O Hf Hf Hf Hf O O O O O O O Hf O Hf Hf O Hf O Hf Hf O O O O O Hf O O O O O O Hf O O O Hf O O Hf Hf O Hf O O Hf O Hf Hf O Hf O O O O O O Hf Hf O O O O Lu Lu Lu O O O Lu O Lu Ba O Lu O O Ba", "tags": "1101111100111111100001001000011101100010000010000010101010100010111001111112221212212121112122112122222122211121121221121211111222122122111222111111111111111111111", "positions_angstrom": [[10.418, 2.047, 11.54], [8.378, 7.843, 11.083], [5.498, 1.942, 7.655], [4.464, 6.113, 12.659], [6.661, 8.997, 16.477], [3.461, 6.848, 10.303], [2.272, 6.469, 9.296], [9.064, 10.257, 13.535], [8.62, 5.064, 6.556], [3.021, 6.167, 7.862], [3.259, 1.426, 12.553], [7.815, 4.374, 13.441], [4.678, 7.119, 11.364], [3.488, 4.823, 12.627], [6.378, 10.71, 14.294], [9.418, 4.831, 13.446], [6.082, 6.427, 10.808], [2.45, 4.68, 5.653], [6.457, 4.384, 7.884], [3.416, 8.642, 6.117], [3.221, 0.674, 7.295], [8.034, 6.019, 9.171], [1.993, 8.897, 6.912], [6.089, 3.212, 6.833], [0.659, 0.508, 15.017], [8.752, 9.887, 7.178], [2.376, 6.126, 6.347], [6.188, 8.374, 7.668], [5.011, 3.895, 5.83], [3.751, 1.72, 9.785], [0.92, 4.802, 11.362], [6.262, 9.213, 14.945], [9.232, 0.253, 5.878], [7.322, 7.245, 10.099], [0.57, 10.066, 16.434], [0.744, 7.982, 7.439], [3.233, 3.182, 7.648], [9.786, 8.64, 7.35], [1.157, 7.621, 8.973], [7.53, 5.58, 7.672], [8.826, 3.444, 6.457], [0.48, 1.343, 7.496], [0.002, 1.269, 5.936], [3.533, 9.895, 5.086], [1.359, 5.236, 9.862], [3.462, 3.5, 6.049], [7.404, 2.807, 5.985], [4.726, 8.61, 7.05], [8.807, 0.345, 8.497], [3.287, 2.171, 5.142], [9.616, 9.45, 16.6], [3.953, 1.818, 8.197], [1.091, 3.203, 11.575], [2.821, 0.724, 5.689], [4.019, 3.807, 11.431], [9.991, 2.781, 5.529], [4.653, 8.973, 14.636], [9.069, 2.975, 7.999], [0.163, 10.298, 13.562], [6.768, 6.92, 7.249], [9.789, 1.638, 8.556], [0.836, 6.633, 6.509], [4.097, 2.153, 11.358], [7.237, 9.408, 7.004], [5.604, 1.642, 11.626], [10.464, 1.648, 9.978], [9.293, 6.309, 14.059], [3.229, 7.18, 5.436], [1.272, 0.677, 5.175], [9.912, 5.138, 11.842], [10.397, 3.711, 14.109], [6.474, 8.386, 9.252], [0.792, 5.767, 20.027], [8.839, 5.714, 20.157], [3.393, 3.948, 13.964], [9.964, 5.786, 23.794], [1.907, 5.791, 23.834], [7.475, 4.043, 22.026], [2.338, 2.306, 18.274], [0.759, 0.536, 23.414], [8.845, 0.777, 18.204], [10.002, 4.035, 21.837], [1.908, 9.285, 23.834], [3.639, 9.27, 20.181], [4.709, 5.797, 23.775], [10.186, 0.543, 19.724], [3.34, 9.29, 22.299], [10.282, 3.991, 19.744], [2.182, 5.774, 18.517], [6.15, 9.112, 19.406], [4.71, 2.297, 23.777], [0.88, 9.398, 19.939], [10.001, 7.537, 21.838], [4.75, 7.542, 21.817], [8.885, 2.269, 20.276], [3.507, 0.501, 18.268], [8.592, 5.793, 22.322], [3.75, 7.715, 18.068], [8.592, 2.293, 22.321], [0.76, 7.538, 23.416], [7.477, 7.545, 22.026], [6.0, 0.545, 23.409], [4.709, 9.294, 23.773], [2.311, 9.276, 18.548], [0.761, 4.037, 23.416], [2.221, 0.537, 22.016], [4.749, 4.04, 21.821], [0.968, 0.472, 17.787], [8.898, 3.861, 18.275], [3.578, 5.802, 20.119], [6.002, 4.044, 23.408], [1.923, 9.135, 16.398], [6.057, 5.954, 19.45], [7.149, 5.795, 23.838], [3.612, 2.34, 20.047], [2.224, 4.04, 22.019], [9.964, 9.293, 23.793], [7.829, 9.462, 18.047], [5.004, 6.053, 15.479], [1.911, 2.286, 23.833], [6.367, 0.744, 18.12], [6.002, 7.545, 23.406], [6.327, 3.844, 18.117], [8.536, 7.507, 18.346], [4.94, 7.582, 19.74], [7.725, 5.548, 18.289], [0.909, 2.163, 19.78], [3.341, 2.29, 22.302], [7.152, 2.296, 23.844], [7.473, 0.546, 22.027], [4.977, 4.029, 19.69], [7.149, 9.296, 23.839], [3.34, 5.792, 22.301], [5.002, 0.521, 19.623], [2.221, 7.54, 22.014], [8.591, 9.296, 22.32], [8.849, 9.367, 20.086], [1.15, 4.055, 18.212], [3.658, 4.036, 18.166], [4.748, 0.543, 21.82], [9.969, 2.287, 23.79], [10.0, 0.533, 21.834], [10.093, 7.524, 19.712], [7.523, 2.297, 18.747], [7.758, 5.583, 16.39], [0.652, 1.024, 12.583], [7.121, 8.136, 14.045], [2.015, 5.447, 12.354], [3.871, 4.37, 16.065], [1.738, 2.496, 14.214], [3.53, 7.604, 15.911], [0.673, 8.843, 13.242], [2.477, 5.83, 16.452], [4.796, 8.652, 11.696], [4.821, 10.369, 12.86], [8.938, 2.363, 11.957], [9.082, 8.133, 13.027], [7.115, 3.727, 10.953], [2.514, 2.544, 16.176], [6.955, 6.07, 14.656], [1.119, 7.522, 18.346], [6.109, 2.289, 20.16], [8.233, 1.905, 14.59]]}, "run_times": ["melt and quench of 2 cells with the learned potential PET-MAD, 64 runs (163 atoms): 1,997 to 6,034 s each on 4 vCPUs (AMD EPYC, Intel Xeon).", "r²SCAN relaxation, 128 runs (163 atoms): 150 to 2,032 s each on 16 vCPUs (AMD EPYC, Intel Xeon).", "HSE06 single point, 4 runs (163 atoms): 460 to 1,134 s each on 16 vCPUs (AMD EPYC, Intel Xeon)."]}